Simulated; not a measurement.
{"formula": "La3Te4", "space_group": "I-43d", "property": "the elastic constants, and the bulk, shear and Young's moduli, in a hybrid", "method": {"name": "small strains in a hybrid, starting from the crystal as relaxed in HSEsol", "program": "dft", "run_in": "HSEsol", "as_run": ["The DFT code strained the relaxed crystal in HSEsol. Its stresses are corrected for a coarse k-mesh by runs of r²SCAN. r²SCAN has next to no gap there, so that correction is rough."], "in_general": "The crystal is strained slightly along each independent direction, in the hybrid that relaxed it and its own magnetic order. Each cell's atoms are relaxed on a coarse k-mesh, and r²SCAN's change of stress on a fine one corrects for that, except in a magnetic or correlated insulator, or where a strain nearly closes r²SCAN's gap. The moduli are Hill's means at 0 K. The DFT code relaxes the crystal and each strained cell's atoms, and gives the stresses. Our own scripts combine them and fit the constants.", "caveats": ["Those differ slightly, which adds to the error of any difference between the runs, and can by itself fail a check."]}, "caution": "Some of these results are doubtful; see the notes after them.", "structure": {"cell": {"a": 9.551}, "sites": [["La", "12a", 0.375, 0, 0.25], ["Te", "16c", 0.0766, 0.0766, 0.0766]], "relaxed_in": "HSEsol", "starting_structure": "a measured one from the Crystallography Open Database"}, "values": {"bulk_modulus_in_GPa": 62, "shear_modulus_in_GPa": 26, "Young's_modulus_in_GPa": 70}, "notes_on_the_results": {"notes": ["The DFT code strained the relaxed crystal in HSEsol. Its stresses are corrected for a coarse k-mesh by runs of r²SCAN. r²SCAN has next to no gap there, so that correction is rough.", "Elastic constants in GPa (atoms relaxed under strains of about 2%): C₁₁ = 99.9, C₁₂ = 42.9, C₄₄ = 25.2.", "A polycrystal, by Hill's mean: bulk modulus 61.9 GPa, shear modulus 26.5 GPa, Young's modulus 69.5 GPa, Poisson's ratio 0.31.", "A strain moves atoms by up to 0.07 Å, so a constant may depend on the strain's size.", "With 27 k-points on the coarse mesh in place of 8, the bulk and shear moduli are 62.0 and 26.0 GPa, and single strains' stiffnesses move by up to 4%.", "Held at the hybrid's lattice and not its own, and with its atoms relaxed, r²SCAN gives a bulk modulus of 67.2 GPa and a shear modulus of 29.8 GPa."], "on_the_method": {"caveats": ["With 27 k-points on the coarse mesh in place of 8, the bulk and shear moduli are 62.0 and 26.0 GPa, and single strains' stiffnesses move by up to 4%."]}}, "run_times": {"this_calculation": ["r²SCAN relaxation in a fixed cell for the elastic constants, 3 runs (14 atoms, 7×7×7 k-mesh): from 31 s (3 steps) to 2.4 min (5 steps) on 16 vCPUs (AMD EPYC), summing to 4.9 min.", "HSEsol relaxation in a fixed cell for the elastic constants, 2 runs (14 atoms, 2×2×2 k-mesh, 4 steps): 4.1 to 5.5 min each on 16 vCPUs.", "r²SCAN single point for the elastic constants, 4 runs (14 atoms): from 7 s (2×2×2 k-mesh) to 13 s (3×3×3 k-mesh) on 4 vCPUs (AMD EPYC), summing to 40 s.", "r²SCAN single point for the elastic constants, 2 runs (14 atoms, 7×7×7 k-mesh): 25 to 32 s each on 16 vCPUs (AMD EPYC).", "HSEsol single point for the elastic constants, 2 runs (14 atoms, 3×3×3 k-mesh): 1.9 to 2.6 min each on 16 vCPUs (AMD EPYC).", "Together these used 5.4 vCPU-hours."]}}